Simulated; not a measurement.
{"formula": "YNi3Co4O12", "space_group": "Im-3", "property": "refractive index and optical absorption", "method": {"name": "r²SCAN+U by independent particles, moved to HSE06's gap, without excitons, local fields, phonons or spin–orbit coupling", "program": "dft", "known_error": "In our test on pyrite, in which so large a shift was set by d levels, this method put the edge of absorption over 1 eV too high."}, "notes": ["The onsets share the error of HSE06's gap. In our tests on 44 magnetic insulators of 3d metals, HSE06 missed the measured gap, mostly an edge of absorption, by 0.7 eV on average, and was usually too wide.", "Coordinates of k are in the reciprocal axes of the conventional cell.", "The remaining notes are on the crystal's structure and ground state.", "A non-collinear magnetic order, of which none was calculated, may be lower.", "In our tests on oxides, the gap in r²SCAN with a U missed measured ones by 0.5 eV on average, and was about as often too wide as too narrow.", "r²SCAN+U can choose the wrong magnetic order, or give one to a crystal that really has none."], "caution": "Some of these results are doubtful; see the notes after them.", "values": {"refractive_index_at_long_wavelengths": 2.68, "electronic_permittivity": 7.16, "refractive_index_at_589_nm": 2.96, "abbe_number": null, "onset_of_direct_absorption_at_1_per_μm_eV": 2.49, "onset_above_band_gap_eV": 0.13, "onset_of_direct_absorption_at_10_per_μm_eV": 2.74, "direct_absorption_at_589_nm_per_μm": 0, "efficiency_of_an_ideal_solar_cell_0.5_μm_thick_by_direct_absorption_percent": 12.4}, "structure": {"cell": {"a": 7.111}, "sites": [["Y", "2a", 0, 0, 0], ["Ni", "6b", 0, 0.5, 0.5], ["Co", "8c", 0.25, 0.25, 0.25], ["O", "24g", 0, 0.1761, 0.3064]], "relaxed_in": "r²SCAN+U (U = 2.4 eV on Ni and 2.3 eV on Co)", "starting_structure": "a calculated one from the Open Quantum Materials Database"}, "ground_state": {"method": "r²SCAN+U", "program": "dft", "energy_above_hull_meV_per_atom": 68, "magnetic_order": "ferrimagnetic"}, "notes_on_the_results": {"notes": ["The shift to HSE06's gap, of 1.19 eV, is probably set by d or f levels. It would then be false for the other transitions, and this spectrum far from the real one.", "Every transition is moved up by 1.19 eV, which makes the least direct gap 2.37 eV, as in HSE06. That is also its band gap, to within 0.02 eV.", "The transition across r²SCAN+U's least direct gap, at a point near k = (0.25, 0, 0), is forbidden or nearly so: its Kane energy 2|p|²/m is under 0.01 eV. The first transition at that point whose mean Kane energy is 1 eV or more lies 2.83 eV higher.", "Some polarisation reaches 1 per μm at 2.46 eV, and at 2.55 eV all of them do, a spread of 0.09 eV.", "Up to 9 eV, the mean ε₂, smoothed by 0.1 eV, has peaks of 7.8 at 3.9 eV and 8.5 at 5.6 eV.", "The mean index rises by 0.4257 from 656 to 486 nm, for an Abbe number of 4.6, which doesn't count, since the crystal absorbs at or near those wavelengths.", "Sunlight (AM1.5G) offers 8.1 mA/cm² above the band gap of 2.35 eV, of which a film 500 nm thick on a mirror, with no reflection at its front, absorbs 6.6. With only the radiative loss of a perfect absorber with that gap, a film's efficiency would be 12.4%. That is as uncertain as the absorption near the edge.", "The shift exceeds the gap that it corrects, so the strength of the absorption near the edge is uncertain. Where that absorption is strong, the index is uncertain too, even at long wavelengths. In a magnet one shift for all transitions is crude, and those within an ion's own shell, which colour many such crystals, are missing. Its magnetic order, with its orbitals, has less symmetry than the given structure, and so adds to any difference between polarisations. Domains, or warmth, would average that part out.", "The order of its spins splits polarisations that the given structure makes alike, so the spread of the onsets is unsure, and the birefringence may owe something to that order.", "If this gap lies between the filled and the empty d levels of Co, HSE06 may overstate it, since in pyrite it sets such levels over 1 eV farther apart than GW does (Zhang and Jiang, 2021, Front. Chem. 9, 747972). The onsets would then be too high, and the index too low."]}, "run_times": {"this_property": ["HSE06 single point with band energies (20 atoms, 32 k-points, bands at 4 k-points, spin-polarised): 2.7 min on 16 vCPUs (Intel Xeon).", "r²SCAN+U single point with independent-particle optics (20 atoms, 6×6×6 k-mesh, 190 bands, k·p interpolation between the k-points, spin-polarised): 41 s on 16 vCPUs (AMD EPYC).", "r²SCAN+U single point with independent-particle optics (20 atoms, 6×6×6 k-mesh, 1 k-point for the optics, 65 empty bands, spin-polarised): 82 s on 16 vCPUs (Intel Xeon).", "Together these used 76 vCPU-minutes."]}}